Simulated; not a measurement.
{"material": "amorphous Si₄₀Al₃₈B₂₂ oxynitride with 17% N", "family": "silicate glasses and oxynitrides", "design": {"base": "Si", "second": "B", "second_percent": 22, "third": "Al", "third_percent": 38, "fourth": null, "fourth_percent": 0, "nitrogen": 17}, "nominal_atomic_percent": {"Al": 14.8, "B": 8.57, "N": 10.38, "O": 50.66, "Si": 15.58}, "method": "One cell of this glass, which learned potentials quenched from the melt and DFT then relaxed. One cell's values scatter about the glass's. Springs kept the hot anions from pairing. So fast a quench leaves more disorder than a real glass has, and the composition may really crystallise or unmix. VASP then calculated the cells in r²SCAN+rVV10 at one k-point, without spin. A cell counts as relaxed if no force is over 0.15 eV/Å. A learned potential proposes how the ions follow a strain or a field, and directions in which it slides are pinned. That can leave one cell's modulus a fifth too high. The moduli are Voigt's averages, an upper bound. Neighbours are counted within 1.32 times the cation's usual distance to its three nearest anions, and their means are over the cations. The mean bond length averages each kind of bond's median. The formation energy is from the elements' crystals and molecules, whose runs had their own cutoff and k-meshes, with no correction. The electrons' responses are plain r²SCAN's. The spectrum is of independent electrons on a finer mesh, with the empty bands raised by HSE06's shift. Tauc's line is fitted where α is 30,000 to 200,000 per cm, and no gap is given where it ends well below the cells' lowest transitions. The index is at 633 nm, from ε∞ in a finite field, with that spectrum's dispersion.", "check_against_measurements": {"summary": "Against measurements on dense films and bulk glasses of oxides and oxynitrides, this method's mean error, and its root-mean-square error in a change, were: density 1% low and 5% (45 cases); Young's modulus 18% low and 21% (29 cases); index 1% high and 3% (34 cases); dielectric constant κ 3% low and 37% (76 cases); Tauc gap 13% low and 23% (31 cases, and 1 with no value). Over amorphous materials of all sorts, they were 1% high and 2% for 50 bond lengths, and 1% high and 13% for 53 coordination numbers. No formation energy or thermal conductivity was compared.", "properties": {"density": {"bar": "met", "least_change_taken_as_resolved": "12%"}, "Young's modulus": {"bar": "missed, with an error in a change of 21% (23% among films), against a bar of 11% and 64% for predicting no change", "least_change_taken_as_resolved": "26%"}, "refractive index": {"bar": "missed, with an error in a change of 4.1% among films, against a bar of 3.5% and 19% for predicting no change", "least_change_taken_as_resolved": "7%"}, "dielectric constant κ": {"bar": "missed, with an error in a change of 37% (45% among films), against a bar of 15% and 90% for predicting no change", "least_change_taken_as_resolved": "57%"}, "Tauc gap": {"bar": "missed, with an error in a change of 23%, against a bar of 9% and 39% for predicting no change", "least_change_taken_as_resolved": "26%"}, "mean bond length": {"bar": "missed, with an error in a change of 2.7% among films, against a bar of 2% and 22% for predicting no change", "least_change_taken_as_resolved": "4%"}, "mean coordination number": {"bar": "missed, with an error in a change of 13% (15% among films), against a bar of 10% and 69% for predicting no change", "least_change_taken_as_resolved": "17%"}}}, "caution": "Some of these results are doubtful; see the notes after them.", "atoms_in_the_cell": {"Al": 15, "B": 9, "N": 10, "O": 51, "Si": 15}, "density_g_per_cm3": 2.67, "youngs_modulus_gpa": 124.942, "mean_coordination": 4.051, "mean_bond_length_angstrom": 1.708, "formation_energy_ev_per_atom": -2.608, "static_dielectric_constant": 5.906, "refractive_index": 1.637, "tauc_gap_ev": 5.757, "bulk_modulus_gpa": 89.482, "shear_modulus_gpa": 49.295, "electronic_dielectric_constant": 2.64, "hse06_gap_between_levels_at_gamma_ev": 5.309, "failures": [], "structure_from_the_learned_potential": {"cubic_cell_side_angstrom": 10.568, "positions_angstrom": {"Al": [[6.689, 7.598, 6.292], [4.549, 5.611, 5.161], [9.242, 6.392, 6.888], [10.179, 0.703, 7.445], [3.649, 1.871, 0.836], [8.801, 1.191, 1.371], [2.179, 10.263, 7.993], [9.587, 9.192, 1.096], [7.555, 10.433, 9.176], [3.934, 5.264, 8.527], [4.987, 4.55, 0.561], [1.494, 10.522, 2.112], [9.605, 7.555, 3.875], [1.086, 9.863, 5.461], [2.726, 7.508, 7.295]], "B": [[9.021, 9.274, 6.617], [4.875, 0.532, 9.197], [2.097, 5.527, 10.549], [1.0, 5.243, 7.618], [1.296, 7.95, 9.85], [3.633, 3.686, 3.099], [5.353, 7.778, 8.751], [0.507, 3.843, 9.711], [6.353, 2.042, 0.13]], "N": [[5.095, 1.415, 10.367], [4.341, 0.483, 4.656], [8.874, 2.026, 7.633], [8.966, 9.795, 7.973], [7.763, 1.463, 10.262], [6.337, 3.25, 0.933], [10.258, 2.666, 10.049], [10.519, 0.412, 1.13], [1.589, 6.873, 0.172], [10.135, 7.777, 2.15]], "O": [[0.528, 4.215, 8.398], [3.795, 3.408, 8.352], [3.406, 5.222, 10.287], [5.501, 8.625, 5.538], [2.235, 5.822, 7.871], [0.83, 8.162, 4.656], [3.124, 0.769, 2.179], [1.964, 6.63, 2.933], [8.355, 9.137, 10.24], [0.103, 8.69, 10.148], [1.228, 0.633, 6.675], [5.402, 7.991, 10.106], [4.151, 4.743, 3.736], [5.654, 5.041, 9.295], [4.225, 7.159, 8.191], [6.35, 6.128, 5.131], [8.487, 8.04, 6.314], [8.131, 8.496, 3.959], [7.541, 6.464, 10.163], [5.467, 6.009, 1.322], [7.306, 4.656, 3.171], [3.1, 6.705, 5.461], [2.894, 2.73, 3.815], [2.377, 9.081, 6.517], [8.972, 6.076, 4.83], [3.431, 8.661, 3.869], [7.086, 7.939, 1.651], [6.412, 3.0, 7.627], [5.975, 0.024, 8.566], [1.189, 4.499, 0.114], [0.685, 0.417, 8.962], [5.961, 2.364, 3.461], [1.588, 0.273, 3.962], [7.666, 5.773, 7.466], [3.803, 3.482, 1.718], [7.862, 3.789, 5.578], [1.898, 8.949, 1.659], [9.829, 10.004, 5.796], [3.633, 0.215, 8.731], [5.844, 9.646, 3.143], [4.708, 4.997, 6.789], [2.113, 1.748, 0.103], [6.956, 1.327, 5.678], [1.921, 8.423, 8.744], [0.258, 5.718, 6.611], [8.246, 10.174, 2.004], [9.702, 7.143, 8.438], [8.203, 4.115, 9.36], [8.435, 2.407, 2.488], [4.708, 2.701, 5.773], [6.416, 7.994, 7.975]], "Si": [[4.791, 9.414, 4.36], [8.726, 2.613, 9.275], [6.338, 7.08, 0.537], [9.38, 8.529, 9.092], [4.885, 3.391, 7.206], [7.032, 3.195, 2.478], [1.188, 7.494, 1.745], [7.283, 9.069, 2.747], [7.611, 2.533, 6.606], [2.336, 7.516, 4.242], [7.252, 5.36, 9.005], [3.029, 1.125, 3.794], [5.574, 1.676, 4.872], [7.639, 5.124, 4.667], [0.645, 1.288, 10.347]]}}, "structure_relaxed_by_dft": {"cubic_cell_side_angstrom": 10.534, "positions_angstrom": {"Al": [[6.652, 7.476, 6.403], [4.533, 5.597, 5.126], [9.204, 6.378, 6.828], [10.153, 0.706, 7.361], [3.701, 1.805, 0.901], [8.726, 1.162, 1.358], [2.167, 10.236, 7.901], [9.52, 9.152, 1.097], [7.499, 10.375, 9.134], [3.925, 5.276, 8.495], [4.944, 4.523, 0.559], [1.618, 0.082, 1.904], [9.615, 7.535, 3.84], [1.076, 9.857, 5.369], [2.735, 7.501, 7.244]], "B": [[8.962, 9.25, 6.59], [4.842, 0.554, 9.12], [2.103, 5.52, 10.52], [1.002, 5.244, 7.587], [1.287, 7.934, 9.778], [3.6, 3.656, 3.09], [5.321, 7.8, 8.798], [0.529, 3.835, 9.694], [6.328, 2.052, 0.091]], "N": [[5.07, 1.431, 10.288], [4.326, 0.457, 4.791], [8.885, 2.053, 7.576], [8.921, 9.775, 7.949], [7.742, 1.466, 10.189], [6.311, 3.241, 0.91], [10.259, 2.652, 10.012], [10.388, 0.356, 1.089], [1.576, 6.856, 0.133], [10.107, 7.74, 2.108]], "O": [[0.523, 4.239, 8.391], [3.764, 3.409, 8.301], [3.413, 5.226, 10.248], [5.446, 8.485, 5.613], [2.238, 5.823, 7.837], [0.806, 8.126, 4.622], [3.373, 0.681, 2.257], [1.987, 6.643, 2.877], [8.281, 9.079, 10.207], [0.084, 8.663, 10.087], [1.239, 0.654, 6.594], [5.339, 7.979, 10.161], [4.109, 4.722, 3.717], [5.636, 5.018, 9.269], [4.218, 7.171, 8.188], [6.331, 6.091, 5.104], [8.429, 8.013, 6.302], [8.194, 8.528, 3.965], [7.492, 6.446, 10.177], [5.422, 5.958, 1.362], [7.261, 4.63, 3.144], [3.072, 6.669, 5.436], [2.888, 2.679, 3.799], [2.367, 9.057, 6.437], [8.951, 6.063, 4.789], [3.43, 8.638, 3.869], [7.026, 7.888, 1.741], [6.403, 2.995, 7.607], [5.942, 0.059, 8.474], [1.238, 4.452, 0.136], [0.702, 0.444, 8.89], [5.925, 2.314, 3.424], [1.594, 0.277, 3.864], [7.573, 5.832, 7.431], [3.758, 3.451, 1.695], [7.852, 3.797, 5.558], [1.905, 8.973, 1.571], [9.795, 9.991, 5.789], [3.589, 0.242, 8.683], [5.85, 9.633, 3.273], [4.707, 5.023, 6.775], [2.043, 1.401, 0.437], [6.965, 1.316, 5.65], [1.898, 8.418, 8.664], [0.253, 5.703, 6.572], [8.139, 10.143, 1.974], [9.64, 7.104, 8.397], [8.218, 4.132, 9.29], [8.403, 2.393, 2.472], [4.753, 2.765, 5.713], [6.411, 8.025, 8.057]], "Si": [[4.774, 9.353, 4.461], [8.722, 2.614, 9.217], [6.289, 7.052, 0.606], [9.321, 8.493, 9.058], [4.881, 3.408, 7.174], [6.995, 3.17, 2.458], [1.2, 7.517, 1.699], [7.259, 9.049, 2.802], [7.602, 2.534, 6.576], [2.327, 7.496, 4.214], [7.224, 5.362, 8.992], [3.065, 1.072, 3.824], [5.57, 1.653, 4.863], [7.616, 5.114, 4.625], [0.577, 1.217, 10.319]]}}, "notes_on_the_results": {"known_limit": "Over the 6 cells of amorphous Si₄₀Al₃₈B₂₂ oxynitride with 17% N, 5 of the 51 B atoms have only two neighbours. The learned potential's fast quench often leaves such atoms, so boron's coordination here, and the properties that depend on it, needn't be a real glass's."}, "run_times": ["melt and quench on the learned potential PET-MAD-S 1.6 (with VASP's single points, to correct its pressure), 6 runs (95 to 100 atoms): 3,461 to 10,637 s each on 4 vCPUs (AMD EPYC, Intel Xeon).", "r²SCAN+rVV10 relaxation in VASP, 6 runs (95 to 100 atoms): 188 to 538 s each on 16 vCPUs (AMD EPYC, Intel Xeon).", "r²SCAN response to a field in VASP, 4 runs (98 to 100 atoms): 598 to 1,858 s each on 16 vCPUs (AMD EPYC, Intel Xeon).", "r²SCAN+rVV10 force constants in VASP, 4 runs (98 to 100 atoms): 339 to 688 s each on 16 vCPUs (AMD EPYC, Intel Xeon).", "r²SCAN+rVV10 elastic constants in VASP, 6 runs (95 to 100 atoms): 584 to 1,063 s each on 16 vCPUs (AMD EPYC, Intel Xeon).", "HSE06 levels in VASP, 4 runs (98 to 100 atoms): 77 to 143 s each on 16 vCPUs (AMD EPYC, Intel Xeon).", "r²SCAN optical spectrum in VASP, 4 runs (98 to 100 atoms): 323 to 842 s each on 16 vCPUs (AMD EPYC, Intel Xeon).", "r²SCAN response to a field in VASP (again, by damped steps, as the Born charges had missed their sum rule), 2 runs (100 atoms): 1,037 to 1,159 s each on 16 vCPUs (AMD EPYC, Intel Xeon)."]}